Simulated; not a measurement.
{"formula": "HfSe2", "space_group": "P-3m1", "property": "thermal expansion", "method": {"name": "the quasi-harmonic approximation to first order (Grüneisen's relation), by finite displacements in r²SCAN+rVV10", "program": "The DFT code for the forces and stresses, with our own scripts for the phonons and their sums", "known_error": "In our test of r²SCAN+rVV10 on four simple layered crystals, none of them a halide, a metal or a magnet, the mean coefficient was up to 15% from the measured one, and an axis's up to a third."}, "notes": ["The phonons are frozen waves at the 13 distinct wavevectors of a superlattice 15.0 Å across, in supercells of up to 12 atoms, with the crystal pulled and pushed by up to 0.8%. The modes that bend and part the layers lie in a small part of the zone, so our own scripts interpolate the force constants to a dense mesh, leaving out the long-range field of any polar mode.", "The modes and the stiffness are kept as at 0 K, so above 300 K a real crystal's coefficient usually rises further than these do.", "The full quasi-harmonic approximation, which lets the crystal soften as it swells, tends to overshoot in insulators. Here the full approximation takes each frequency as a straight line in the strain. In our test on seven cubic crystals, a fifth to a third of its rise over the first-order value came from that simplification.", "The listed modes are at the volume of 0 K, and their Grüneisen parameters are for pressure from all sides. A single mode's is less sure than a group's, above all at a low frequency.", "Left out are defects, melting and other changes of phase, and any anharmonicity beyond the modes' shift with strain.", "A mean coefficient is over the directions, and at one temperature unless a range is named. The bulk moduli are Reuss's bound. Those at 0 and 300 K are the static lattice's at those temperatures' volumes, so they have only the softening that comes from swelling. The modes are grouped by frequency, and their Grüneisen parameters are weighted by heat capacity. Those, the thermal pressures and any compliances are at the volume of 0 K with zero-point motion, and the mean coefficient is the thermal pressure over three times the modulus there.", "Wavevectors q are in the reciprocal axes of the conventional cell.", "The values leave out spin–orbit coupling.", "The remaining notes are on the crystal's structure and ground state.", "With spin–orbit coupling a gap in r²SCAN+rVV10 is usually too narrow, so it needn't be nearer the real one than the gap without."], "caution": "Some of these results are doubtful; see the notes after them.", "structure": {"cell": {"a": 3.752, "c": 6.207}, "sites": [["Hf", "1a", 0, 0, 0], ["Se", "2d", "1/3", "2/3", 0.2511]], "relaxed_in": "r²SCAN+rVV10", "starting_structure": "a calculated one from the Materials Project"}, "values": {"mean_linear_expansion_at_300_K_1e-6_per_K": 12.9, "expansion_by_axis_at_300_K_1e-6_per_K": {"a": 9.9, "b": 9.9, "c": 18.8}, "thermal_pressure_by_axis_at_300_K_MPa_per_K": {"a": 1.6, "b": 1.6, "c": 0.84}, "compliances_at_0_K_per_TPa": {"S11 + S12": 6.82, "S13": -1.57, "S33": 28.6}, "mean_linear_expansion_by_temperature_1e-6_per_K": {"100 K": 10.5, "200 K": 12.4, "300 K": 12.9, "400 K": 13.1, "500 K": 13.1, "700 K": 13.2, "1000 K": null, "1300 K": null}, "mean_linear_expansion_from_300_to_1000_K_1e-6_per_K": null, "fully_quasi_harmonic_expansion_at_300_K_1e-6_per_K": 14.4, "mean_gruneisen_parameter_at_300_K": 0.69, "mean_frequency_by_third_of_the_modes_cm-1": {"lowest": 73, "middle": 150, "highest": 197}, "gruneisen_parameter_by_third_of_the_modes": {"lowest": 1.1, "middle": 0.5, "highest": 0.5}, "part_of_mean_expansion_by_third_of_the_modes_1e-6_per_K": {"lowest": 7.0, "middle": 3.2, "highest": 2.7}, "thermal_pressure_at_300_K_MPa_per_K": 1.1, "zero_point_swelling_percent_of_volume": 0.31, "volume_at_300_K_Å3_per_atom": 25.53, "density_at_300_K_g_per_cm3": 7.29, "static_bulk_modulus_GPa": 28, "bulk_modulus_at_0_K_GPa": 28, "bulk_modulus_at_300_K_GPa": 25, "heat_capacity_at_constant_pressure_at_300_K_J_per_K_mol_atoms": 24.1, "specific_heat_at_300_K_J_per_g_K": 0.215, "calculated_wavevectors": [{"at": "Γ", "modes_as_cm-1_and_gruneisen_parameter": [[106, 0.8], [106, 0.8], [153, 0.4], [153, 0.4], [202, 0.66], [221, 0.32]]}, {"at": "q = (0, 0, 1/4)", "modes_as_cm-1_and_gruneisen_parameter": [[15, 6.1], [15, 6.1], [27, 7.2], [108, 0.8], [108, 0.8], [152, 0.3], [152, 0.3], [199, 0.48], [232, 0.42]]}, {"at": "A", "modes_as_cm-1_and_gruneisen_parameter": [[21, 6.1], [21, 6.1], [39, 7.3], [109, 0.9], [109, 0.9], [152, 0.2], [152, 0.2], [197, 0.3], [233, 0.46]]}, {"at": "q = (1/4, 0, 0)", "modes_as_cm-1_and_gruneisen_parameter": [[40, 2.0], [54, 0.6], [92, 0.6], [121, 0.6], [151, 0.4], [164, 0.4], [191, 0.39], [196, 0.51], [218, 0.37]]}, {"at": "q = (1/4, 0, 1/4)", "modes_as_cm-1_and_gruneisen_parameter": [[43, 2.7], [55, 0.9], [91, 0.6], [123, 0.7], [150, 0.3], [165, 0.5], [189, 0.31], [194, 0.43], [218, 0.42]]}, {"at": "q = (1/4, 0, 1/2)", "modes_as_cm-1_and_gruneisen_parameter": [[43, 2.9], [55, 0.8], [89, 0.3], [123, 0.7], [150, 0.4], [165, 0.5], [191, 0.35], [196, 0.44], [211, 0.39]]}, {"at": "q = (0, 1/4, 1/4)", "modes_as_cm-1_and_gruneisen_parameter": [[39, 2.0], [54, 0.5], [90, 0.4], [121, 0.6], [151, 0.5], [164, 0.4], [192, 0.43], [200, 0.61], [209, 0.25]]}, {"at": "M", "modes_as_cm-1_and_gruneisen_parameter": [[58, 1.3], [73, 0.9], [119, 0.7], [126, 0.5], [149, 0.4], [173, 0.65], [174, 0.48], [199, 0.27], [215, 0.51]]}, {"at": "q = (1/2, 0, 1/4)", "modes_as_cm-1_and_gruneisen_parameter": [[57, 1.1], [72, 0.8], [118, 0.6], [125, 0.4], [150, 0.5], [172, 0.49], [175, 0.66], [200, 0.34], [213, 0.47]]}, {"at": "L", "modes_as_cm-1_and_gruneisen_parameter": [[56, 0.8], [72, 0.8], [116, 0.5], [125, 0.3], [151, 0.5], [173, 0.61], [174, 0.53], [201, 0.41], [210, 0.42]]}, {"at": "q = (1/4, 1/4, 0)", "modes_as_cm-1_and_gruneisen_parameter": [[55, 1.2], [90, 0.3], [117, 0.5], [153, 0.7], [157, 0.5], [166, 0.6], [190, 0.46], [193, 0.33], [205, 0.54]]}, {"at": "q = (1/4, 1/4, 1/4)", "modes_as_cm-1_and_gruneisen_parameter": [[55, 1.1], [91, 0.5], [116, 0.4], [153, 0.6], [156, 0.5], [166, 0.6], [192, 0.54], [193, 0.35], [204, 0.5]]}, {"at": "q = (1/4, 1/4, 1/2)", "modes_as_cm-1_and_gruneisen_parameter": [[54, 1.1], [93, 0.6], [115, 0.3], [153, 0.6], [155, 0.4], [166, 0.6], [193, 0.64], [193, 0.36], [202, 0.44]]}]}, "measured": ["Measured: density 7.46 g/cm³."], "ground_state": {"method": "r²SCAN+rVV10", "program": "dft", "energy_above_hull_meV_per_atom": 0, "magnetic_order": "none"}, "notes_on_the_results": {"notes": ["As a check, a set that samples the zone more coarsely (the 6 distinct wavevectors of a superlattice 11.3 Å across, in supercells of up to 18 atoms) gives a mean coefficient of 12.9 × 10⁻⁶/K and a mean Grüneisen parameter of 0.69. Along an axis the two sets' coefficients differ by up to 0.5 × 10⁻⁶/K.", "By 1000 K its length along an axis has changed by over 1.7%, beyond which this first-order theory isn't trusted. At face value, and if the crystal stays solid, its mean coefficients in 10⁻⁶/K are 13.3 at 1000 K, 13.3 at 1300 K and an average of 13.2 from 300 to 1000 K, none of which is counted as a result.", "In the coarser set of wavevectors, the Grüneisen parameters of the groups of modes differ by up to 0.02, and their mean frequencies by up to 2%.", "No mode at these wavevectors has a negative Grüneisen parameter.", "In DFT the crystal has no imaginary mode at the wavevectors that were calculated for these numbers, at the volume that it has at rest. It is stable throughout the zone in the learned potentials PET-OMAD and PET-MAD, on structures that the potentials relaxed and DFT didn't.", "A separate calculation of its harmonic spectrum, by frozen waves, found no imaginary mode at its own wavevectors.", "The remaining notes are on the crystal's structure and ground state.", "At its size, the gap in r²SCAN+rVV10 is typically 20 to 40% too narrow, by our tests, and can be under half the real one."]}, "run_times": {"this_property": ["The learned potential PET-OMAD, relaxation, and quasi-harmonic phonons in supercells (3-atom unit cell): 30 s on 4 vCPUs (Intel Xeon).", "The learned potential PET-MAD, relaxation, and quasi-harmonic phonons in supercells (3-atom unit cell): 32 s on 4 vCPUs (Intel Xeon).", "The learned potential PET-OMat, relaxation (3 atoms): 8 s on 4 vCPUs (Intel Xeon).", "r²SCAN+rVV10 single point, 28 runs (3 atoms): from 6 s (847 k-points) to 30 s (726 k-points) on 4 vCPUs (AMD EPYC), summing to 7.6 min.", "r²SCAN+rVV10 single point, 204 runs: from 10 s (6 atoms, 396 k-points) to 67 s (18 atoms, 132 k-points) on 16 vCPUs (AMD EPYC), summing to 96 min.", "Together these used 26 vCPU-hours."]}}